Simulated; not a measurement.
{"material": "amorphous Zr₅₀Te₅₀ oxide", "nominal_atomic_percent": {"O": 66.67, "Te": 16.67, "Zr": 16.67}, "how_its_cells_were_made": "The learned potential PET-MAD-S 1.6 cooled 6 melts of about 102 atoms (starting temperature 3500 to 3800 K) at 78 to 84 K/ps, with its pressure corrected to DFT's, to 45% of their starting temperature, and then to 300 K in a few ps. VASP, in r²SCAN+rVV10 without spin, then relaxed each glass's atoms and volume at 0 K. Springs kept the hot anions from pairing. So fast a quench leaves more disorder than a real glass has, and the composition may really crystallise or unmix.", "cell": "Number 2 of 6. One cell's values scatter about the glass's.", "atoms_in_the_cell": {"O": 68, "Te": 17, "Zr": 17}, "structure": {"method": "A learned potential's quench, last relaxed in r²SCAN+rVV10 by our DFT code.", "cubic_cell_side_angstrom": 11.476, "positions_angstrom": {"O": [[9.47, 7.05, 5.95], [10.26, 2.85, 8.9], [11.34, 8.37, 0.78], [7.09, 7.05, 3.56], [2.69, 7.66, 1.39], [11.43, 1.51, 5.68], [7.2, 1.74, 0.69], [4.79, 2.09, 7.56], [9.95, 3.56, 6.11], [1.85, 9.96, 2.3], [4.62, 1.44, 0.09], [8.87, 6.03, 9.31], [6.57, 0.8, 5.79], [1.48, 5.89, 11.05], [7.91, 2.9, 4.78], [8.97, 9.45, 8.08], [3.4, 3.19, 1.83], [9.31, 9.22, 3.29], [4.33, 10.24, 1.8], [2.09, 7.07, 5.64], [5.73, 0.79, 3.06], [8.97, 0.65, 3.2], [9.98, 2.47, 0.94], [6.05, 2.78, 9.91], [5.8, 10.78, 10.7], [0.26, 9.42, 4.85], [7.95, 4.6, 2.22], [10.78, 5.09, 1.52], [8.22, 8.79, 10.68], [9.0, 10.98, 5.38], [7.07, 9.27, 5.72], [6.04, 9.47, 8.2], [10.35, 10.6, 1.12], [7.63, 4.47, 11.06], [2.59, 4.3, 6.34], [6.01, 6.72, 9.86], [10.38, 3.1, 3.63], [0.12, 5.24, 5.09], [4.97, 4.65, 7.25], [4.71, 8.44, 11.39], [0.18, 0.2, 3.19], [1.8, 2.98, 4.01], [1.86, 5.28, 2.52], [5.07, 7.03, 5.59], [6.84, 6.92, 0.91], [1.85, 0.9, 1.04], [7.64, 3.08, 7.67], [3.67, 4.16, 10.48], [2.24, 11.31, 5.23], [2.74, 5.57, 8.58], [4.91, 5.46, 2.31], [9.1, 0.89, 7.37], [0.92, 2.85, 10.66], [0.0, 7.91, 7.31], [0.25, 10.17, 9.49], [1.29, 2.88, 7.83], [7.31, 5.09, 5.81], [3.82, 7.89, 8.05], [10.75, 7.86, 9.64], [3.12, 1.85, 9.53], [4.85, 2.66, 4.8], [0.11, 7.5, 3.2], [3.84, 10.8, 8.71], [9.33, 0.06, 10.51], [7.33, 7.11, 7.65], [7.58, 10.71, 1.51], [1.92, 9.62, 7.31], [6.88, 0.5, 8.53]], "Te": [[8.93, 4.55, 4.8], [4.24, 9.58, 7.35], [8.39, 1.85, 8.88], [0.97, 8.55, 8.86], [3.16, 4.24, 3.36], [6.17, 3.27, 0.23], [0.34, 1.88, 9.16], [2.01, 0.33, 2.89], [3.14, 9.32, 0.63], [0.74, 10.73, 6.14], [5.61, 7.15, 2.37], [8.43, 5.73, 0.89], [7.1, 5.59, 8.83], [11.27, 3.31, 1.98], [3.21, 6.0, 10.37], [4.99, 0.79, 4.76], [8.03, 10.5, 3.7]], "Zr": [[0.72, 3.47, 5.73], [3.37, 3.44, 8.12], [9.52, 1.53, 5.17], [6.2, 3.26, 6.33], [6.33, 8.8, 10.17], [10.08, 9.6, 10.77], [9.07, 0.67, 0.95], [0.81, 6.66, 1.43], [7.74, 10.64, 7.11], [9.46, 7.54, 7.98], [5.01, 0.88, 9.43], [11.23, 9.51, 2.63], [7.03, 7.28, 5.58], [0.13, 7.21, 5.24], [5.79, 0.03, 1.13], [2.76, 2.39, 0.04], [3.54, 6.26, 6.64]]}}, "density": {"method": "The volume that VASP's r²SCAN+rVV10 gave after the learned potential's quench.", "known_error": "It was 4% from the measured density (root mean square) in 45 oxide glasses and dense films.", "g_per_cm3": 5.28}, "thermal_conductivity": {"method": "Calculated by the harmonic theory of Allen and Feldman, in r²SCAN+rVV10 without spin, by our plane-wave PAW DFT code. That relaxed the cell's atoms again at its volume, to 0.003 eV/Å, and found its force constants by perturbation theory, at 500 eV and Γ. They were interpolated to 4×4×4 wavevectors, with the long-ranged forces of the Born charges. A mode's diffusivity sums its couplings to the others by the heat flux, and we gave that sum's delta function a Gaussian's standard deviation of 0.99 meV, which is four spacings of the lower half of the modes. The modes have Bose–Einstein statistics, and the structure is frozen at every temperature. Anharmonicity, the long free paths of sound waves, any electrons' heat and a film's interfaces are left out.", "known_error": "It usually reads low, and it failed its check on films. For about 55 bulk oxide glasses at room temperature, it gave a median 0.8 of the measured value, and 0.65 to 1.1 for eight in ten. About a quarter of those were measured as diffusivities, which we multiplied by our own heat capacities. For 19 oxide and nitride films the median was 0.8 too, but that range was 0.5 to 1.6, and it predicted the changes between one laboratory's films no better than assuming none. In–Zn and In–Ga–Zn oxides read 0.45 to 0.75, and no oxide of Hf or Zr could be checked. Other temperatures are nearly unchecked, and the cold values can be much lower still, as Si₃N₄'s was at 100 K.", "at_300_k_w_per_m_k": 0.647, "along_x_y_and_z_at_300_k_w_per_m_k": [0.675, 0.631, 0.635], "by_temperature_w_per_m_k": {"100 K": 0.346, "150 K": 0.462, "200 K": 0.545, "250 K": 0.604, "300 K": 0.647, "400 K": 0.701, "500 K": 0.731, "600 K": 0.749}}, "dielectric_response": {"method": "Perturbation theory in r²SCAN+rVV10 by our DFT code, on a shifted 2×2×2 mesh, with the ions' part from the harmonic modes at Γ. One soft mode can dominate that part in a cell.", "known_error": "These weren't themselves checked against measurements. In 356 oxide cells both constants were a median 2% above those of a method in VASP, whose static constant erred by about 25% against measured oxides. That one was 1.6 to 1.8 times too high for five of nine films with much La or Zr, and only 0.4 to 0.6 of the four highest measured constants, those of Nb₂O₅, SrTa₂O₆, LaLuO₃ and a bismuth borate.", "electronic_dielectric_constant": 4.4, "static_dielectric_constant": 18.7, "mean_born_charges_e": {"O": -2.33, "Te": 4.01, "Zr": 5.3}}, "run_times": ["r²SCAN+rVV10 relaxation, perturbation theory with a field and Allen–Feldman sums in our DFT code (102 atoms): 779 s on 16 vCPUs (AMD EPYC)."]}